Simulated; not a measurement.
{"formula": "Y2Mn2GeSiC", "space_group": "Cm", "property": "plasma frequency and Fermi velocity", "method": {"name": "r²SCAN", "program": "The DFT code and BoltzTraP2 26.3.1", "known_error": "In our tests on 28 metals, its plasma frequencies missed the measured ones by 13% in the median and were mostly too high, most of all in the magnets Fe and FeSn, at 1.7 and 2.6 times the measured."}, "notes": ["BoltzTraP2 interpolated the bands from 1307 irreducible k-points. The sums over the Fermi surface are at 300 K, without spin–orbit coupling. The plasma frequency is Drude's, unscreened. All electrons are taken to have one mean free path λ, which isn't calculated. Correlations that make electrons heavier are left out.", "These are the figures of the magnetic order that is given, and can change much with that order.", "The remaining notes are on the crystal's structure and ground state.", "r²SCAN can give a metal moments that are too large, or that the real one lacks, and can choose the wrong order."], "structure": {"cell": {"a": 10.914, "b": 3.882, "c": 7.019, "beta": 127.49}, "sites": [["Y", "2a", 0, 0, 0], ["Y", "2a", 0.1318, 0, 0.5764], ["Mn", "2a", 0.3636, 0, 0.1991], ["Mn", "2a", 0.7651, 0, 0.3668], ["Ge", "2a", 0.4249, 0, 0.6135], ["Si", "2a", 0.7113, 0, 0.9688], ["C", "2a", 0.565, 0, 0.2863]], "relaxed_in": "r²SCAN", "starting_structure": "a calculated one from the Open Quantum Materials Database"}, "values": {"plasma_frequency_eV": 1.88, "rms_fermi_velocity_1e5_m_per_s": 2.25, "resistivity_times_mean_free_path_1e-16_ohm_m2": 33.4, "lowest_plasma_frequency_eV": 0.92, "highest_plasma_frequency_eV": 2.45, "resistivity_times_mean_free_path_along_best_axis_1e-16_ohm_m2": 20.2, "resistivity_times_mean_free_path_along_worst_axis_1e-16_ohm_m2": 112, "spin_polarisation_of_current_percent": -6}, "ground_state": {"method": "r²SCAN", "program": "dft", "energy_above_hull_meV_per_atom": 2, "magnetic_order": "ferrimagnetic"}, "notes_on_the_results": {"notes": ["The plasma frequency is 2.45 eV along b, 1.92 at 5° from c and 0.92 at 5° from the normal to the bc plane, with a root mean square of 1.88.", "The resistivity times λ is 20.2 × 10⁻¹⁶ Ω m² along b, 32.0 at 5° from c and 112 at 5° from the normal to the bc plane, with a harmonic mean of 33.4.", "The mean plasma frequency is 1.29 eV for the majority spin and 1.36 eV for the minority spin, which add in squares. In these sums the two spins have 0.25 and 0.20 states per eV and atom, with root-mean-square velocities of 2.06 and 2.47 × 10⁵ m/s. With one relaxation time, the current's spin polarisation is 6%, in favour of the minority spin."]}, "run_times": {"this_property": ["r²SCAN single point with band energies, 6 runs (7 atoms, 756 k-points, spin-polarised): from 26 s (bands at 186 k-points) to 39 s (bands at 653 k-points) on 16 vCPUs (AMD EPYC), summing to 3.3 min.", "BoltzTraP2, band interpolation and Boltzmann transport, 3 runs (7 atoms): from 3 s (6 bands, 186 irreducible k-points) to 9 s (7 bands, 1,307 irreducible k-points) on 4 vCPUs (AMD EPYC), summing to 16 s.", "Together these used 54 vCPU-minutes."]}}